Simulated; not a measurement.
{"pair": "Cd–Os", "atomic_numbers": [48, 76], "series": ["Short-range repulsion between Cd and another atom", "Short-range repulsion between Os and another atom"], "about": "The energy of two neutral atoms as they're pushed together, over that of the separate atoms in the same method. It sets how an ion scatters and slows in plasma etching, sputtering and implantation. Each value is that of the lowest electronic state found with the nuclei at rest. A real collision can be too fast to stay in that state, and can eject electrons, and in a solid the neighbours change the last few eV.", "method": "All-electron calculations in PySCF, spin-unrestricted, with scalar relativity (spin-free X2C), Gaussian nuclei, density fitting and no spin–orbit coupling. The basis is Dyall's uncontracted all-electron triple-zeta one, to which we added even-tempered diffuse functions, and d and f functions in its gaps. It has no counterpoise correction. Of the functionals, r²SCAN is the main one, and only ωB97M-V has a term for dispersion.", "search": "At each distance r²SCAN searched the spins and the numbers of filled σ, π, δ and φ orbitals, in the like double-zeta basis, with real orbitals and the symmetry C2v. It moved one electron at a time, tried the neighbouring distances' configurations and orbitals, and tried opposite spins on the two atoms. The other methods ranked up to twelve of its configurations within 2 eV of its lowest, in that basis. Its own lowest few and each of theirs were then run in the triple-zeta basis, where each method gives its lowest. They all start from r²SCAN's orbitals, so they can miss a state that it puts higher or lacks, as where Hartree–Fock would part the two spins further, or slide into another of the same symmetry. No solution's stability was tested, so one may be a saddle point, and too high. For each free atom, up to eight within 2 eV were run in every method. A d-block atom was also run from every high-spin filling of its s and d orbitals, and of their hybrids. Under about 100 eV, Hartree–Fock then made a like search of its own for the pair, and gives the lower of its two results. MP2 and CCSD(T) weren't run on that search's states.", "correlated_methods": "CCSD(T) is unrestricted MP2 in the triple-zeta basis, plus the difference between CCSD(T) and MP2 in the double-zeta one, without its highest empty orbitals. For the pair it's the lowest over the configurations that are lowest in r²SCAN, ωB97M-V or MP2. A run with an amplitude over 0.6 has broken down, and isn't counted, for the pair or for an atom. CCSD(T) also needs the same Hartree–Fock determinant in both bases. So under 100 eV it isn't given where a jump in the difference between their MP2 correlation energies suggests otherwise, as at about 0.2% of points. MP2 and CCSD(T) correlate the outer 20 of the 124 electrons, and are given only at distances where a gap still lies between those and the rest. In MP2 tests of four heavy pairs that freeze shallow shells, that raised the repulsion by up to 4% at 20 to 110 eV, and by up to 16% at a few eV.", "formulas": "ZBL, Kr–C and Molière aren't calculations of this pair. They're the general screened Coulomb formulas that simulators of sputtering and implantation use, with the last two on Firsov's screening length, as in SDTrimSP's manual (Mutzke et al., report IPP 2019-02).", "numerical_checks": "A sample of 89 pairs was searched again, about twice as widely. Atoms with open d shells are the hardest to search, and there is one such atom in 39 of those pairs, and two in 14. Of the sample's 1845 distances, the second search was over 0.05 eV lower at 5 (at worst by 0.08 eV, for Mg–La at 2.2 Å, or 4% of its energy of 2.11 eV), and the first at 4 (at worst by 0.12 eV, for Br–Zr at 2 Å, or 7.1% of its energy of -1.67 eV). At 24 test geometries of 12 pairs, a much finer grid, exact integrals on the same density, and dropping fewer nearly dependent functions each moved r²SCAN's repulsion by at most 0.004 eV, and at most 0.7%.", "lab_check": "This sort of pair hasn't been checked against measurements, which we have only for pairs of noble gases. Pairs of noble gases missed our check against 26 curves of 14 pairs, which were fitted to the scattering of fast beams between 1954 and 1974, and mostly come from one review (Leonas, Sov. Phys. Usp. 15, 266 (1973)). At the middles of those curves, from 0.4 to 78 eV, r²SCAN's closest approach is off by a mean 5.4% (the mark was 5%, the signed mean is +3.7% and the worst 13%), CCSD(T)'s by 5.4% and the ZBL formula's by 9.7%. In its changes between pairs, of a mean 0.61 Å, r²SCAN is off by 21% (the mark was a third), with the right sign in 219 of the 222 over 0.1 Å.", "doubts": ["All the methods lack spin–orbit coupling, which is strong in Os. In rough tests of six pairs with W, Pt, Pb or Bi (smeared r²SCAN without spin, in the double-zeta basis), it raised the repulsion by 8 to 48% at 2 to 5 eV, and moved it by up to 5% near 35 eV, and by at most 0.6% over 200 eV. So the last few eV are probably too low, and the free atom's spin needn't be the real one's."], "free_atoms_in_r²SCAN": {"Cd": {"spin": 0, "highest_filled_level_eV": -5.84}, "Os": {"spin": 4, "highest_filled_level_eV": -5.02}}, "energies_eV": [{"distance_Å": 0.4, "r²SCAN": 8098.1, "LDA": 8077.2, "PBE0": 8093.1, "ωB97M-V": 8098.0, "Hartree–Fock": 8106.8, "ZBL": 8866.5, "Kr–C": 7757.1, "Molière": 9377.7}, {"distance_Å": 0.45, "r²SCAN": 5601.0, "LDA": 5585.1, "PBE0": 5597.3, "ωB97M-V": 5601.1, "Hartree–Fock": 5606.6, "ZBL": 6249.5, "Kr–C": 5400.3, "Molière": 6783.7}, {"distance_Å": 0.5, "r²SCAN": 3988.2, "LDA": 3974.9, "PBE0": 3985.5, "ωB97M-V": 3988.6, "Hartree–Fock": 3992.9, "ZBL": 4506.2, "Kr–C": 3844.9, "Molière": 4981.4}, {"distance_Å": 0.6, "r²SCAN": 2176.2, "LDA": 2166.4, "PBE0": 2174.7, "ωB97M-V": 2177.2, "Hartree–Fock": 2181.9, "ZBL": 2469.7, "Kr–C": 2055.4, "Molière": 2773.5}, {"distance_Å": 0.7, "r²SCAN": 1247.4, "LDA": 1239.5, "PBE0": 1246.5, "ωB97M-V": 1248.4, "Hartree–Fock": 1253.5, "ZBL": 1427.0, "Kr–C": 1158.7, "Molière": 1591.4}, {"distance_Å": 0.8, "r²SCAN": 729.4, "LDA": 723.5, "PBE0": 728.9, "ωB97M-V": 730.4, "Hartree–Fock": 734.2, "ZBL": 857.8, "Kr–C": 678.2, "Molière": 932.6}, {"distance_Å": 0.9, "r²SCAN": 439.0, "LDA": 434.6, "PBE0": 438.8, "ωB97M-V": 439.9, "Hartree–Fock": 442.9, "MP2": 442.5, "CCSD(T)": 442.9, "ZBL": 532.2, "Kr–C": 407.9, "Molière": 555.3}, {"distance_Å": 1.0, "r²SCAN": 273.2, "LDA": 269.5, "PBE0": 273.1, "ωB97M-V": 273.9, "Hartree–Fock": 276.8, "MP2": 275.7, "CCSD(T)": 276.1, "ZBL": 339.2, "Kr–C": 250.1, "Molière": 334.8}, {"distance_Å": 1.1, "r²SCAN": 174.5, "LDA": 171.2, "PBE0": 174.5, "ωB97M-V": 175.2, "Hartree–Fock": 178.5, "MP2": 176.4, "CCSD(T)": 177.0, "ZBL": 221.2, "Kr–C": 155.7, "Molière": 203.9}, {"distance_Å": 1.2, "r²SCAN": 113.6, "LDA": 110.4, "PBE0": 113.7, "ωB97M-V": 114.3, "Hartree–Fock": 118.2, "MP2": 114.9, "CCSD(T)": 115.7, "ZBL": 147.4, "Kr–C": 97.99, "Molière": 125.2}, {"distance_Å": 1.3, "r²SCAN": 74.4, "LDA": 71.51, "PBE0": 74.63, "ωB97M-V": 75.24, "Hartree–Fock": 79.23, "MP2": 74.96, "CCSD(T)": 76.24, "ZBL": 100.1, "Kr–C": 62.22, "Molière": 77.44}, {"distance_Å": 1.4, "r²SCAN": 49.11, "LDA": 46.51, "PBE0": 49.44, "ωB97M-V": 50.02, "Hartree–Fock": 53.96, "MP2": 50.17, "CCSD(T)": 50.73, "ZBL": 69.17, "Kr–C": 39.78, "Molière": 48.18}, {"distance_Å": 1.5, "r²SCAN": 32.64, "LDA": 30.24, "PBE0": 33.0, "ωB97M-V": 33.47, "Hartree–Fock": 37.47, "MP2": 32.66, "CCSD(T)": 33.74, "ZBL": 48.54, "Kr–C": 25.59, "Molière": 30.12}, {"distance_Å": 1.6, "r²SCAN": 21.42, "LDA": 19.61, "PBE0": 21.96, "ωB97M-V": 22.53, "Hartree–Fock": 25.93, "MP2": 21.72, "CCSD(T)": 22.68, "ZBL": 34.55, "Kr–C": 16.54, "Molière": 18.92}, {"distance_Å": 1.8, "r²SCAN": 8.932, "LDA": 7.571, "PBE0": 9.387, "ωB97M-V": 9.877, "Hartree–Fock": 12.03, "MP2": 9.601, "CCSD(T)": 10.0, "ZBL": 18.14, "Kr–C": 6.992, "Molière": 7.548}, {"distance_Å": 2.0, "r²SCAN": 3.155, "LDA": 2.103, "PBE0": 3.571, "ωB97M-V": 3.987, "Hartree–Fock": 5.422, "MP2": 3.681, "CCSD(T)": 4.021, "ZBL": 9.899, "Kr–C": 2.995, "Molière": 3.049}, {"distance_Å": 2.2, "r²SCAN": 0.519, "LDA": -0.025, "PBE0": 0.882, "ωB97M-V": 1.405, "Hartree–Fock": 2.416, "MP2": 1.052, "CCSD(T)": 1.277, "ZBL": 5.559, "Kr–C": 1.296, "Molière": 1.244}, {"distance_Å": 2.4, "r²SCAN": -0.468, "LDA": -0.774, "PBE0": -0.156, "ωB97M-V": 0.295, "Hartree–Fock": 1.13, "MP2": 0.08, "CCSD(T)": 0.212, "ZBL": 3.19, "Kr–C": 0.565, "Molière": 0.512}, {"distance_Å": 2.6, "r²SCAN": -0.692, "LDA": -0.957, "PBE0": -0.431, "ωB97M-V": -0.095, "Hartree–Fock": 0.664, "MP2": -0.141, "CCSD(T)": -0.075, "ZBL": 1.859, "Kr–C": 0.248, "Molière": 0.212}], "closest_approach": {"about": "The turning point of a head-on collision with that energy in the centre-of-mass frame, by interpolating each method's energies.", "values": [{"energy_eV": 1, "distance_Å": {"r²SCAN": 2.146, "LDA": 2.079, "PBE0": 2.186, "ωB97M-V": 2.254, "Hartree–Fock": 2.44, "MP2": 2.207, "CCSD(T)": 2.235, "ZBL": 2.835, "Kr–C": 2.262, "Molière": 2.249}, "formulas'_errors_in_%_of_r²SCAN's_distance": {"ZBL": 32.1, "Kr–C": 5.4, "Molière": 4.8}, "of_the_methods_but_Hartree–Fock": {"spread_in_%_of_r²SCAN's_distance": 8.1, "against_ZBL": "all stop the atoms closer together"}}, {"energy_eV": 3, "distance_Å": {"r²SCAN": 2.008, "LDA": 1.951, "PBE0": 2.031, "ωB97M-V": 2.059, "Hartree–Fock": 2.145, "MP2": 2.037, "CCSD(T)": 2.056, "ZBL": 2.422, "Kr–C": 2.0, "Molière": 2.004}, "formulas'_errors_in_%_of_r²SCAN's_distance": {"ZBL": 20.6, "Kr–C": -0.4, "Molière": -0.2}, "of_the_methods_but_Hartree–Fock": {"spread_in_%_of_r²SCAN's_distance": 5.3, "against_ZBL": "all stop the atoms closer together"}}, {"energy_eV": 10, "distance_Å": {"r²SCAN": 1.775, "LDA": 1.745, "PBE0": 1.786, "ωB97M-V": 1.797, "Hartree–Fock": 1.847, "MP2": 1.791, "CCSD(T)": 1.8, "ZBL": 1.997, "Kr–C": 1.716, "Molière": 1.738}, "formulas'_errors_in_%_of_r²SCAN's_distance": {"ZBL": 12.5, "Kr–C": -3.3, "Molière": -2.1}, "of_the_methods_but_Hartree–Fock": {"spread_in_%_of_r²SCAN's_distance": 3.1, "against_ZBL": "all stop the atoms closer together"}}, {"energy_eV": 30, "distance_Å": {"r²SCAN": 1.52, "LDA": 1.502, "PBE0": 1.524, "ωB97M-V": 1.528, "Hartree–Fock": 1.561, "MP2": 1.521, "CCSD(T)": 1.53, "ZBL": 1.643, "Kr–C": 1.464, "Molière": 1.501}, "formulas'_errors_in_%_of_r²SCAN's_distance": {"ZBL": 8.1, "Kr–C": -3.7, "Molière": -1.3}, "of_the_methods_but_Hartree–Fock": {"spread_in_%_of_r²SCAN's_distance": 1.8, "against_ZBL": "all stop the atoms closer together"}}, {"energy_eV": 100, "distance_Å": {"r²SCAN": 1.23, "LDA": 1.223, "PBE0": 1.23, "ωB97M-V": 1.232, "Hartree–Fock": 1.241, "MP2": 1.232, "CCSD(T)": 1.235, "ZBL": 1.3, "Kr–C": 1.196, "Molière": 1.247}, "formulas'_errors_in_%_of_r²SCAN's_distance": {"ZBL": 5.7, "Kr–C": -2.8, "Molière": 1.4}, "of_the_methods_but_Hartree–Fock": {"spread_in_%_of_r²SCAN's_distance": 1.0, "against_ZBL": "all stop the atoms closer together"}}, {"energy_eV": 300, "distance_Å": {"r²SCAN": 0.98, "LDA": 0.977, "PBE0": 0.98, "ωB97M-V": 0.98, "Hartree–Fock": 0.982, "MP2": 0.982, "CCSD(T)": 0.982, "ZBL": 1.028, "Kr–C": 0.962, "Molière": 1.022}, "formulas'_errors_in_%_of_r²SCAN's_distance": {"ZBL": 4.9, "Kr–C": -1.8, "Molière": 4.3}, "of_the_methods_but_Hartree–Fock": {"spread_in_%_of_r²SCAN's_distance": 0.5, "against_ZBL": "all stop the atoms closer together"}}, {"energy_eV": 1000, "distance_Å": {"r²SCAN": 0.741, "LDA": 0.739, "PBE0": 0.741, "ωB97M-V": 0.741, "Hartree–Fock": 0.742, "ZBL": 0.769, "Kr–C": 0.727, "Molière": 0.787}, "formulas'_errors_in_%_of_r²SCAN's_distance": {"ZBL": 3.8, "Kr–C": -1.9, "Molière": 6.2}, "of_the_methods_but_Hartree–Fock": {"spread_in_%_of_r²SCAN's_distance": 0.2, "against_ZBL": "all stop the atoms closer together"}}, {"energy_eV": 3000, "distance_Å": {"r²SCAN": 0.545, "LDA": 0.545, "PBE0": 0.545, "ωB97M-V": 0.545, "Hartree–Fock": 0.546, "ZBL": 0.567, "Kr–C": 0.538, "Molière": 0.586}, "formulas'_errors_in_%_of_r²SCAN's_distance": {"ZBL": 3.9, "Kr–C": -1.3, "Molière": 7.5}, "of_the_methods_but_Hartree–Fock": {"spread_in_%_of_r²SCAN's_distance": 0.1, "against_ZBL": "all stop the atoms closer together"}}]}, "momentum_transfer_cross_section": {"about": "The classical scattering integral of 1 − cos θ over the impact area, at that energy in the centre-of-mass frame, by our own quadrature. A calculated curve counts only where it's positive, so the pair's attraction is left out. The nuclear stopping is the energy that the moving atom loses to one at rest, integrated over the impact area, and so is that area times half its loss in a head-on collision. It's for the elements' mean masses, and leaves out electronic stopping.", "values": [{"energy_eV": 100, "area_Å²": {"r²SCAN": 5.44, "LDA": 5.36, "PBE0": 5.44, "ωB97M-V": 5.45, "MP2": 5.45, "CCSD(T)": 5.48, "ZBL": 6.09, "Kr–C": 5.07, "Molière": 5.44}, "formulas'_errors_in_%_of_r²SCAN's_area": {"ZBL": 12.1, "Kr–C": -6.8, "Molière": 0.1}, "nuclear_stopping": {"Cd on Os": {"energy_in_the_laboratory_eV": 159, "eV_Å²": {"r²SCAN": 404.0, "ZBL": 453.0}}, "Os on Cd": {"energy_in_the_laboratory_eV": 269, "eV_Å²": {"r²SCAN": 683.0, "ZBL": 766.0}}}}, {"energy_eV": 300, "area_Å²": {"r²SCAN": 3.52, "LDA": 3.5, "PBE0": 3.52, "ωB97M-V": 3.52, "MP2": 3.53, "CCSD(T)": 3.54, "ZBL": 3.87, "Kr–C": 3.37, "Molière": 3.74}, "formulas'_errors_in_%_of_r²SCAN's_area": {"ZBL": 10.0, "Kr–C": -4.4, "Molière": 6.2}, "nuclear_stopping": {"Cd on Os": {"energy_in_the_laboratory_eV": 477, "eV_Å²": {"r²SCAN": 785.0, "ZBL": 864.0}}, "Os on Cd": {"energy_in_the_laboratory_eV": 808, "eV_Å²": {"r²SCAN": 1330.0, "ZBL": 1460.0}}}}, {"energy_eV": 1000, "area_Å²": {"r²SCAN": 2.05, "LDA": 2.05, "PBE0": 2.05, "ωB97M-V": 2.05, "ZBL": 2.23, "Kr–C": 1.99, "Molière": 2.3}, "formulas'_errors_in_%_of_r²SCAN's_area": {"ZBL": 8.5, "Kr–C": -3.3, "Molière": 11.9}, "nuclear_stopping": {"Cd on Os": {"energy_in_the_laboratory_eV": 1591, "eV_Å²": {"r²SCAN": 1530.0, "ZBL": 1660.0}}, "Os on Cd": {"energy_in_the_laboratory_eV": 2692, "eV_Å²": {"r²SCAN": 2580.0, "ZBL": 2800.0}}}}, {"energy_eV": 3000, "area_Å²": {"r²SCAN": 1.17, "LDA": 1.16, "PBE0": 1.17, "ωB97M-V": 1.17, "ZBL": 1.25, "Kr–C": 1.13, "Molière": 1.34}, "formulas'_errors_in_%_of_r²SCAN's_area": {"ZBL": 7.5, "Kr–C": -3.2, "Molière": 14.7}, "nuclear_stopping": {"Cd on Os": {"energy_in_the_laboratory_eV": 4773, "eV_Å²": {"r²SCAN": 2600.0, "ZBL": 2790.0}}, "Os on Cd": {"energy_in_the_laboratory_eV": 8077, "eV_Å²": {"r²SCAN": 4400.0, "ZBL": 4730.0}}}}]}, "electronic_states": {"about": "In r²SCAN. The screening is the energy as a share of the bare nuclei's repulsion. The spin is the excess of electrons with one spin over those with the other, or 2S. Where S² is well over S(S + 1), the determinant mixes several spin states, and its spin needn't be the true ground state's. Other methods' spins are given where their lowest configuration's differs. A dipole is positive if the second atom's end is. The next configuration's energy is over the lowest's, and is given only where one that was run lies within 1 eV. It has to differ in its numbers of σ, π, δ or φ electrons, or of doubly filled orbitals.", "values": [{"distance_Å": 0.4, "screening": 0.0617, "electrons": "43 σ, 50 π, 24 δ, 7 φ", "spin": 4, "S²": 6.01, "highest_filled_level_eV": -3.93, "dipole_D": -0.02, "next_configuration_eV": 0.33, "starts_tried": 20}, {"distance_Å": 0.45, "screening": 0.048, "electrons": "43 σ, 52 π, 24 δ, 5 φ", "spin": 2, "S²": 2.01, "highest_filled_level_eV": -4.83, "dipole_D": 1.62, "next_configuration_eV": 0.19, "starts_tried": 19}, {"distance_Å": 0.5, "screening": 0.038, "electrons": "44 σ, 52 π, 24 δ, 4 φ", "spin": 0, "S²": 0.8, "highest_filled_level_eV": -5.39, "dipole_D": 1.14, "starts_tried": 13}, {"distance_Å": 0.6, "screening": 0.0249, "electrons": "44 σ, 52 π, 24 δ, 4 φ", "spin": 0, "S²": 0.84, "highest_filled_level_eV": -6.07, "dipole_D": 1.16, "starts_tried": 10}, {"distance_Å": 0.7, "screening": 0.0166, "electrons": "44 σ, 52 π, 24 δ, 4 φ", "spin": 0, "S²": 0.0, "highest_filled_level_eV": -5.59, "dipole_D": 2.83, "spin_in_other_methods": {"Hartree–Fock": 2}, "next_configuration_eV": 0.26, "starts_tried": 11}, {"distance_Å": 0.8, "screening": 0.0111, "electrons": "45 σ, 51 π, 24 δ, 4 φ", "spin": 2, "S²": 2.01, "highest_filled_level_eV": -5.48, "dipole_D": 1.38, "spin_in_other_methods": {"LDA": 0}, "next_configuration_eV": 0.12, "starts_tried": 12}, {"distance_Å": 0.9, "screening": 0.00752, "electrons": "45 σ, 51 π, 24 δ, 4 φ", "spin": 2, "S²": 2.01, "highest_filled_level_eV": -5.2, "dipole_D": 1.65, "spin_in_other_methods": {"MP2": 0, "CCSD(T)": 0}, "next_configuration_eV": 0.44, "starts_tried": 15}, {"distance_Å": 1.0, "screening": 0.0052, "electrons": "46 σ, 50 π, 24 δ, 4 φ", "spin": 2, "S²": 2.02, "highest_filled_level_eV": -5.2, "dipole_D": -0.23, "next_configuration_eV": 0.06, "starts_tried": 16}, {"distance_Å": 1.1, "screening": 0.00366, "electrons": "46 σ, 50 π, 24 δ, 4 φ", "spin": 2, "S²": 2.01, "highest_filled_level_eV": -5.23, "dipole_D": 0.79, "next_configuration_eV": 0.26, "starts_tried": 17}, {"distance_Å": 1.2, "screening": 0.00259, "electrons": "45 σ, 51 π, 24 δ, 4 φ", "spin": 2, "S²": 2.09, "highest_filled_level_eV": -4.57, "dipole_D": 2.18, "spin_in_other_methods": {"Hartree–Fock": 4}, "next_configuration_eV": 0.02, "starts_tried": 19}, {"distance_Å": 1.3, "screening": 0.00184, "electrons": "45 σ, 51 π, 24 δ, 4 φ", "spin": 2, "S²": 2.08, "highest_filled_level_eV": -4.52, "dipole_D": 1.57, "spin_in_other_methods": {"MP2": 0}, "next_configuration_eV": 0.29, "starts_tried": 18}, {"distance_Å": 1.4, "screening": 0.00131, "electrons": "45 σ, 51 π, 24 δ, 4 φ", "spin": 2, "S²": 2.04, "highest_filled_level_eV": -4.6, "dipole_D": 1.02, "spin_in_other_methods": {"LDA": 0}, "next_configuration_eV": 0.24, "starts_tried": 20}, {"distance_Å": 1.5, "screening": 0.000932, "electrons": "44 σ, 52 π, 24 δ, 4 φ", "spin": 0, "S²": 0.65, "highest_filled_level_eV": -4.43, "dipole_D": 1.48, "spin_in_other_methods": {"Hartree–Fock": 2}, "next_configuration_eV": 0.07, "starts_tried": 21}, {"distance_Å": 1.6, "screening": 0.000652, "electrons": "45 σ, 52 π, 23 δ, 4 φ", "spin": 2, "S²": 2.03, "highest_filled_level_eV": -4.58, "dipole_D": 0.98, "spin_in_other_methods": {"LDA": 0, "Hartree–Fock": 4, "MP2": 0, "CCSD(T)": 0}, "next_configuration_eV": 0.13, "starts_tried": 24}, {"distance_Å": 1.8, "screening": 0.000306, "electrons": "45 σ, 52 π, 23 δ, 4 φ", "spin": 2, "S²": 2.02, "highest_filled_level_eV": -3.87, "dipole_D": 0.05, "spin_in_other_methods": {"Hartree–Fock": 4}, "next_configuration_eV": 0.31, "starts_tried": 22}, {"distance_Å": 2.0, "screening": 0.00012, "electrons": "46 σ, 52 π, 22 δ, 4 φ", "spin": 4, "S²": 6.05, "highest_filled_level_eV": -4.3, "dipole_D": 0.4, "spin_in_other_methods": {"LDA": 2, "ωB97M-V": 2}, "next_configuration_eV": 0.18, "starts_tried": 24}, {"distance_Å": 2.2, "screening": 2.17e-05, "electrons": "46 σ, 52 π, 22 δ, 4 φ", "spin": 4, "S²": 6.06, "highest_filled_level_eV": -4.48, "dipole_D": 0.24, "spin_in_other_methods": {"LDA": 2}, "next_configuration_eV": 0.21, "starts_tried": 22}, {"distance_Å": 2.4, "screening": -2.14e-05, "electrons": "46 σ, 52 π, 22 δ, 4 φ", "spin": 4, "S²": 6.06, "highest_filled_level_eV": -4.58, "dipole_D": -0.01, "next_configuration_eV": 0.13, "starts_tried": 22}, {"distance_Å": 2.6, "screening": -3.43e-05, "electrons": "46 σ, 52 π, 22 δ, 4 φ", "spin": 4, "S²": 6.07, "highest_filled_level_eV": -4.35, "dipole_D": -0.28, "next_configuration_eV": 0.05, "starts_tried": 22}]}, "convergence_with_the_basis": [{"distance_Å": 0.5, "r²SCAN_eV": {"double_zeta": 4025.2, "triple_zeta": 3988.2, "quadruple_zeta": 3977.8}, "triple_over_quadruple_in_%": 0.3}, {"distance_Å": 1.0, "r²SCAN_eV": {"double_zeta": 278.9, "triple_zeta": 273.2, "quadruple_zeta": 271.1}, "triple_over_quadruple_in_%": 0.8}, {"distance_Å": 1.5, "r²SCAN_eV": {"double_zeta": 33.37, "triple_zeta": 32.64, "quadruple_zeta": 32.45}, "triple_over_quadruple_in_%": 0.6}, {"distance_Å": 2.0, "r²SCAN_eV": {"double_zeta": 3.179, "triple_zeta": 3.155, "quadruple_zeta": 3.142}, "triple_over_quadruple_in_%": 0.4}], "against_VASP": {"about": "How close VASP's PAW files can come. These are other runs than those above: r²SCAN without spin and with Fermi smearing of 0.3 eV, for the pair and its atoms, so that both codes treat spin and occupations alike. The values are free energies. VASP had its PBE-made files, a cubic box of 11 Å and the stated cutoff. Its error is against PySCF with all electrons, and includes those of its frozen cores, its overlapping spheres, its cutoff and its box, and that of PySCF's basis. The box's reached 3.5% in tests with Cs, at 3 eV. VASP's error is given as a percentage only where the all-electron repulsion is over 3 eV. A null is a run that didn't converge or finish, as VASP's may not where its spheres overlap far.", "values": [{"distance_Å": 1.1, "all_electrons_eV": 172.7, "VASP_eV": {"Cd and Os at 400 eV": 106.5, "Cd and Os_pv at 400 eV": 168.1, "Cd_sv_GW and Os_sv_GW at 900 eV": 202.1}, "error_in_%": {"Cd and Os at 400 eV": -38.3, "Cd and Os_pv at 400 eV": -2.7, "Cd_sv_GW and Os_sv_GW at 900 eV": 17.0}}, {"distance_Å": 1.2, "all_electrons_eV": 111.5, "VASP_eV": {"Cd and Os at 400 eV": 73.16, "Cd and Os_pv at 400 eV": 112.3, "Cd_sv_GW and Os_sv_GW at 900 eV": 126.3}, "error_in_%": {"Cd and Os at 400 eV": -34.4, "Cd and Os_pv at 400 eV": 0.7, "Cd_sv_GW and Os_sv_GW at 900 eV": 13.3}}, {"distance_Å": 1.3, "all_electrons_eV": 72.33, "VASP_eV": {"Cd and Os at 400 eV": 51.8, "Cd and Os_pv at 400 eV": 75.57, "Cd_sv_GW and Os_sv_GW at 900 eV": 78.89}, "error_in_%": {"Cd and Os at 400 eV": -28.4, "Cd and Os_pv at 400 eV": 4.5, "Cd_sv_GW and Os_sv_GW at 900 eV": 9.1}}, {"distance_Å": 1.4, "all_electrons_eV": 47.0, "VASP_eV": {"Cd and Os at 400 eV": 37.4, "Cd and Os_pv at 400 eV": 50.87, "Cd_sv_GW and Os_sv_GW at 900 eV": 49.68}, "error_in_%": {"Cd and Os at 400 eV": -20.4, "Cd and Os_pv at 400 eV": 8.2, "Cd_sv_GW and Os_sv_GW at 900 eV": 5.7}}, {"distance_Å": 1.5, "all_electrons_eV": 30.52, "VASP_eV": {"Cd and Os at 400 eV": 26.63, "Cd and Os_pv at 400 eV": 33.81, "Cd_sv_GW and Os_sv_GW at 900 eV": 31.64}, "error_in_%": {"Cd and Os at 400 eV": -12.7, "Cd and Os_pv at 400 eV": 10.8, "Cd_sv_GW and Os_sv_GW at 900 eV": 3.7}}, {"distance_Å": 1.6, "all_electrons_eV": 19.64, "VASP_eV": {"Cd and Os at 400 eV": 18.24, "Cd and Os_pv at 400 eV": 21.94, "Cd_sv_GW and Os_sv_GW at 900 eV": 20.18}, "error_in_%": {"Cd and Os at 400 eV": -7.1, "Cd and Os_pv at 400 eV": 11.7, "Cd_sv_GW and Os_sv_GW at 900 eV": 2.8}}, {"distance_Å": 1.8, "all_electrons_eV": 7.444, "VASP_eV": {"Cd and Os at 400 eV": 7.399, "Cd and Os_pv at 400 eV": 8.311, "Cd_sv_GW and Os_sv_GW at 900 eV": 7.587}, "error_in_%": {"Cd and Os at 400 eV": -0.6, "Cd and Os_pv at 400 eV": 11.6, "Cd_sv_GW and Os_sv_GW at 900 eV": 1.9}}, {"distance_Å": 2.0, "all_electrons_eV": 1.965, "VASP_eV": {"Cd and Os at 400 eV": 2.083, "Cd and Os_pv at 400 eV": 2.283, "Cd_sv_GW and Os_sv_GW at 900 eV": 1.986}}, {"distance_Å": 2.2, "all_electrons_eV": -0.322, "VASP_eV": {"Cd and Os at 400 eV": -0.237, "Cd and Os_pv at 400 eV": -0.194, "Cd_sv_GW and Os_sv_GW at 900 eV": -0.321}}, {"distance_Å": 2.4, "all_electrons_eV": -1.125, "VASP_eV": {"Cd and Os at 400 eV": -1.08, "Cd and Os_pv at 400 eV": -1.065, "Cd_sv_GW and Os_sv_GW at 900 eV": -1.122}}]}, "run_times": ["a free atom's levels in PySCF, in r²SCAN and then Hartree–Fock, to choose its frozen core, 2 runs (1 atoms): 3 to 20 s each on 16 vCPUs (AMD EPYC).", "all-electron runs of a free atom in PySCF: a search of its configurations in r²SCAN, and then LDA, PBE0, ωB97M-V, Hartree–Fock, MP2 and CCSD(T), 2 runs (1 atoms): 19 to 340 s each on 16 vCPUs (Intel Xeon).", "all-electron runs of the pair at each distance in PySCF: a search of its configurations in r²SCAN, and then LDA, PBE0, ωB97M-V, Hartree–Fock, MP2 and CCSD(T) (2 atoms): 12,070 s on 32 vCPUs (Intel Xeon).", "a search of the pair's configurations, in all-electron Hartree–Fock in PySCF (2 atoms): 9,736 s on 32 vCPUs (Intel Xeon).", "all-electron runs of a free atom in PySCF, from each high-spin filling of its s and d orbitals: r²SCAN, LDA, PBE0, ωB97M-V, Hartree–Fock, MP2 and CCSD(T) (1 atoms): 631 s on 16 vCPUs (AMD EPYC).", "all-electron r²SCAN single points without spin in PySCF, of the pair and its atoms (2 atoms): 326 s on 16 vCPUs (AMD EPYC)."]}